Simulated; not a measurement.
{"formula": "In2GeTe4", "space_group": "I-4", "property": "band gap under pressure", "method": {"name": "r²SCAN+rVV10, from cells of slightly less and more volume with the shape and atoms relaxed, at 0 K", "program": "dft", "known_error": "In our tests of r²SCAN on nine mostly stiff crystals without moments, the gap's dE/d ln V was on average 1.0 eV from the measured one and its dE/dP 7 meV per GPa, though a soft crystal's error per GPa can be many times that."}, "notes": ["The slopes leave out spin–orbit coupling, which can change them.", "The remaining notes are on the crystal's structure and ground state.", "Without spin–orbit coupling, a narrow gap in r²SCAN+rVV10 of a compound of Sb, Te, Hg or Tl can be too wide as well as too narrow."], "caution": "Some of these results are doubtful; see the notes after them.", "structure": {"cell": {"a": 6.387, "c": 12.404}, "sites": [["In", "2a", 0, 0, 0], ["In", "2c", 0, 0.5, 0.25], ["Ge", "2b", 0, 0, 0.5], ["Te", "8g", 0.2203, 0.7337, 0.8598]], "relaxed_in": "r²SCAN+rVV10", "starting_structure": "a calculated one from the Open Quantum Materials Database"}, "values": {"gap_slope_with_pressure_meV_per_GPa": null, "gap_slope_with_log_volume_eV": null, "least_direct_gap_slope_with_log_volume_eV": null, "hydrostatic_bulk_modulus_GPa": 23.2}, "ground_state": {"method": "r²SCAN+rVV10", "program": "dft", "energy_above_hull_meV_per_atom": 111, "band_gap_eV": 0.75, "band_gap_with_spin_orbit_eV": 0.71, "magnetic_order": "none"}, "notes_on_the_results": {"notes": ["With 2% less and more volume (steps of 0.02 in ln V), and the shape and atoms relaxed, the pressure changes by +0.49 and −0.44 GPa, which is a bulk modulus of 23.2 GPa. Each 1% of volume changes a by 0.48% and c by 0.03%.", "The r²SCAN+rVV10 gap changes by −63 meV when squeezed and by +35 meV when stretched. Those make no single slope. The squeezed side alone gives a dE/d ln V of 3.15 eV and the stretched side 1.77, and neither counts as a result.", "The least direct gap changes by −8 meV when squeezed and by −15 meV when stretched. Those make no single slope. The squeezed side alone gives a dE/d ln V of 0.40 eV and the stretched side −0.75, and neither counts as a result.", "Its elastic constants didn't settle whether the structure is mechanically stable, and these results are for it with its symmetry kept."]}, "run_times": {"this_property": ["r²SCAN+rVV10 relaxation in a fixed cell, 5 runs (7 atoms, 144 k-points): from 8 s (1 step) to 15 s (3 steps) on 16 vCPUs (AMD EPYC), summing to 56 s.", "r²SCAN+rVV10 single point with band energies, 3 runs (7 atoms, 5×5×5 k-mesh, bands at 41 k-points): 21 to 25 s each on 4 vCPUs (AMD EPYC), summing to 70 s.", "Together these used 20 vCPU-minutes."]}}